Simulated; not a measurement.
{"formula": "Ba2Ni2Ir", "space_group": "R-3m", "property": "one free layer's structure and bands, and the energy to peel it off the crystal", "method": {"name": "r²SCAN+rVV10", "program": "dft", "known_error": "Layers with moments or a Hubbard U are all but untested against measurement, and in our tests of r²SCAN+rVV10 on others its exfoliation energies lay within the wide scatter of measurements for three crystals and 35% under the one measurement for a fourth, and of gapless layers only graphene has been compared, whose work function it put 0.3 eV too low."}, "notes": ["Those differ slightly, which adds to the error of any difference between the runs, and can by itself fail a check.", "The layer's values leave out spin–orbit coupling.", "r²SCAN can give a metal moments that the real one lacks, so the layer's may be false, and so may the bands that it has with them.", "The layer was relaxed with about 14 Å of vacuum between its images, keeping its symmetry, and wasn't tested for distortions or unstable vibrations. Its cell is converged to about 0.3% by its stress, with any steps made between relaxations in fixed cells.", "The space group and the ground state are the bulk crystal's, as are the sizes of the errors in the later notes, though their warnings about the method hold for the layer too."], "caution": "Some of these results are doubtful; see the notes after them.", "structure": {"free_layer": {"layer_group_in_its_standard_setting": "p-3m1", "cell": {"a": 4.256, "b": 4.256, "gamma": 120.0}, "columns": ["element", "x", "y", "height_Å"], "atoms": [["Ba", 0.6667, 0.3333, -2.414], ["Ba", 0.3333, 0.6667, 2.414], ["Ni", 0.3333, 0.6667, -0.321], ["Ni", 0.6667, 0.3333, 0.321], ["Ir", 0.0, 0.0, 0.0]], "relaxed_in": "r²SCAN+rVV10"}, "bulk_crystal": {"cell": {"a": 4.237, "c": 27.831}, "sites": [["Ba", "6c", 0, 0, 0.422], ["Ni", "6c", 0, 0, 0.3224], ["Ir", "3a", 0, 0, 0]], "relaxed_in": "r²SCAN+rVV10", "starting_structure": "a calculated one from the Alexandria database"}}, "values": {"exfoliation_energy_meV_per_Å2": 40.2, "exfoliation_energy_meV_per_atom": 125, "layer_band_gap_eV": 0.0, "layer_states_at_fermi_level_per_eV_per_atom": 0.55, "layer_work_function_eV": 2.79, "layer_magnetic_order": "ferromagnetic", "layer_net_moment_μB_per_formula_unit": 0.77, "layer_thickness_between_outermost_nuclei_Å": 4.83, "layer_strain_when_freed_percent": 0.4, "layer_spacing_in_the_crystal_Å": 9.28, "shortest_contact_between_layers_Å": 4.34}, "ground_state": {"method": "r²SCAN+rVV10", "program": "dft", "energy_above_hull_meV_per_atom": 4, "magnetic_order": "none"}, "notes_on_the_results": {"notes": ["Unlike the crystal, the free layer has moments, from a start with parallel spins, which alone was tried.", "The shortest contact between the crystal's layers is Ba–Ba, which may be partly a chemical bond, unlike those in the van der Waals crystals of our tests."]}, "run_times": {"this_property": ["r²SCAN+rVV10 single point, 8 runs (5 atoms, 1,183 k-points): 26 to 57 s each on 4 vCPUs (AMD EPYC), summing to 5.6 min.", "r²SCAN+rVV10 single point (5 atoms, 1,183 k-points): 24 s on 16 vCPUs (AMD EPYC).", "r²SCAN+rVV10 single point, 4 runs (5 atoms, 169 k-points, cell with vacuum): from 19 s to 76 s (spin-polarised) on 4 vCPUs (AMD EPYC), summing to 3.9 min.", "r²SCAN+rVV10 relaxation in a fixed cell, 4 runs (5 atoms, 169 k-points, spin-polarised, cell with vacuum): from 47 s (3 steps) to 2.4 min (5 steps) on 16 vCPUs (AMD EPYC), summing to 6.4 min.", "r²SCAN+rVV10 single point with band energies (5 atoms, 169 k-points, bands at 115 k-points, spin-polarised, cell with vacuum): 33 s on 16 vCPUs (AMD EPYC).", "Together these used 2.6 vCPU-hours."]}}